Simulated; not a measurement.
{"formula": "Ba4SrZn5", "space_group": "P4/mmm", "property": "electric field gradients and quadrupole couplings", "method": {"name": "r²SCAN", "program": "dft", "known_error": "In our tests on 74 crystals, 83 quadrupole couplings of various elements lay typically 10% from the measured ones, and within 25% four times in five, though small ones can be far off."}, "caution": "Some of these results are doubtful; see the notes after them.", "values": {"sites": null}, "structure": {"cell": {"a": 4.041, "c": 20.205}, "sites": [["Ba", "2g", 0, 0, 0.195], ["Ba", "2g", 0, 0, 0.3983], ["Sr", "1a", 0, 0, 0], ["Zn", "1d", 0.5, 0.5, 0.5], ["Zn", "2h", 0.5, 0.5, 0.0898], ["Zn", "2h", 0.5, 0.5, 0.2973]], "relaxed_in": "r²SCAN", "starting_structure": "a calculated one from the Alexandria database"}, "ground_state": {"method": "r²SCAN", "program": "dft", "energy_above_hull_meV_per_atom": 37, "magnetic_order": "none"}, "notes_on_the_results": {"notes": ["The gradients are for atoms at rest. Vzz is the tensor's principal value of largest size, in 10²¹ V/m², and η its asymmetry. C_Q is the size of eQVzz/h, for ⁶⁷Zn, which has spin 5/2 and Q = +122 mb (Stone, IAEA, INDC(NDS)-0833, 2021). A site's number counts its element's sites in the structure's order. None is given as a value, since a gradient at Zn didn't settle.", "The gradient at Zn1 didn't settle, since its Vzz of about −0.21 changes by 0.06 on a coarser mesh of k-points.", "The gradient at Zn2 didn't settle, since its Vzz of about −0.10 changes by 0.05 on a coarser mesh of k-points.", "The gradient at Zn3 didn't settle, since its Vzz of about +0.10 changes by 0.05 on a coarser mesh of k-points.", "Vzz at other sites: Ba1 −1.13, Ba2 −0.83, Sr +2.16.", "At another element's site that isn't called unsure, a coarser mesh of k-points may change the gradient by up to a quarter, or by 0.04 × 10²¹ V/m² where it is small."]}, "run_times": {"this_property": ["r²SCAN single point with electric field gradients, 2 runs (10 atoms): 14 s (576 k-points) and 19 s (1,176 k-points) on 16 vCPUs (AMD EPYC)."]}}